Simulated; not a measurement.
{"formula": "YScO2Te", "space_group": "P2_1/m", "property": "Seebeck coefficient against doping and temperature", "of": {"carriers": "electrons"}, "method": {"name": "Boltzmann equation at a constant relaxation time, on r²SCAN's bands with spin–orbit coupling", "program": "The DFT code and BoltzTraP2 26.3.1", "known_error": "In our only tests with gaps over 1 eV in r²SCAN, on three oxides and TiCoSb, whose gaps reach 2.2 eV, it fell short of all 14 measured coefficients, typically by a third."}, "notes": ["BoltzTraP2 interpolated the bands from 522 k-points that symmetry leaves distinct, and misses further points near the edges by about 1 meV.", "Each mass is that of one parabolic band with as many electrons and the same conductivity or Seebeck coefficient.", "The values without an axis are for grains of all orientations side by side. In so low a symmetry the axes are the conductivity's principal ones, which are found anew at each doping and temperature.", "While one sign of carrier conducts, the coefficient depends on how the relaxation time changes with energy, and not on its length. The second set of values has scattering in proportion to the density of states, which in doped crystals missed measurements by more, nearly always falling short, and sometimes had the wrong sign.", "The highest power factor is sought among the dopings of 10¹⁷ to 10²¹ per cm³ that give the coefficient the carriers' own sign, and leave the Fermi level within 0.5 eV of the gap.", "Doping only moves the Fermi level in the static crystal's bands, which is crude at 10²¹ per cm³. Phonon drag and polarons are left out, and whether the crystal can be so doped or so heated isn't calculated.", "The remaining notes are on the crystal's structure and ground state.", "The gap in r²SCAN is typically 20 to 30% too narrow, by our tests."], "structure": {"cell": {"a": 6.634, "b": 3.987, "c": 7.454, "beta": 108.28}, "sites": [["Y", "2e", 0.177, 0.25, 0.4276], ["Sc", "2e", 0.1423, 0.25, 0.9147], ["O", "2e", 0.982, 0.25, 0.6309], ["O", "2e", 0.9812, 0.25, 0.1092], ["Te", "2e", 0.5409, 0.25, 0.2455]], "relaxed_in": "r²SCAN", "starting_structure": "a calculated one from the Alexandria database"}, "values": {"net_doping_per_cm3": [1e+18, 1e+19, 1e+20, 1e+21], "seebeck_coefficient_microvolt_per_K": {"300 K": [-519, -322, -143, -49], "600 K": [-617, -419, -229, -91], "900 K": [-680, -483, -289, -127]}, "seebeck_coefficient_with_scattering_by_density_of_states_microvolt_per_K": {"300 K": [-464, -270, -99, 6], "600 K": [-551, -354, -164, -21], "900 K": [-604, -407, -213, -50]}, "seebeck_coefficient_by_axis_microvolt_per_K": {"best conducting": {"300 K": [-518, -322, -141, -40], "600 K": [-609, -411, -220, -76], "900 K": [-665, -468, -273, -107]}, "second": {"300 K": [-519, -324, -147, -65], "600 K": [-631, -433, -246, -115], "900 K": [-706, -509, -317, -157]}, "third": {"300 K": [-519, -323, -144, -44], "600 K": [-616, -419, -228, -81], "900 K": [-676, -479, -284, -116]}}, "conductivity_over_relaxation_time_1e18_per_ohm_m_s": {"300 K": [0.038, 0.38, 3.6, 26], "600 K": [0.033, 0.33, 3.2, 24], "900 K": [0.028, 0.28, 2.7, 22]}, "conductivity_over_relaxation_time_by_axis_1e18_per_ohm_m_s": {"best conducting": {"300 K": [0.059, 0.59, 5.6, 37], "600 K": [0.051, 0.5, 4.8, 33], "900 K": [0.041, 0.41, 3.9, 28]}, "second": {"300 K": [0.03, 0.3, 2.9, 25], "600 K": [0.028, 0.28, 2.7, 25], "900 K": [0.026, 0.26, 2.6, 24]}, "third": {"300 K": [0.024, 0.24, 2.3, 16], "600 K": [0.021, 0.21, 2.1, 15], "900 K": [0.018, 0.18, 1.7, 13]}}, "undoped_seebeck_coefficient_microvolt_per_K": {"900 K": 216}, "undoped_seebeck_coefficient_with_scattering_by_density_of_states_microvolt_per_K": {"900 K": 344}, "undoped_seebeck_coefficient_by_axis_microvolt_per_K": {"best conducting": {"900 K": 646}, "second": {"900 K": -484}, "third": {"900 K": -646}}, "undoped_conductivity_over_relaxation_time_1e18_per_ohm_m_s": {"900 K": 0.00068}, "undoped_conductivity_over_relaxation_time_by_axis_1e18_per_ohm_m_s": {"best conducting": {"900 K": 0.0013}, "second": {"900 K": 0.00051}, "third": {"900 K": 0.00023}}, "undoped_carriers_of_each_sign_per_cm3": {"900 K": 9400000000000000.0}, "fermi_level_above_the_conduction_band_bottom_eV": {"300 K": [-0.09, -0.03, 0.05, 0.23], "600 K": [-0.24, -0.12, 0.01, 0.21], "900 K": [-0.42, -0.24, -0.06, 0.18]}, "conductivity_mass_in_electron_masses": {"300 K": [0.75, 0.75, 0.78, 1.1], "600 K": [0.85, 0.85, 0.88, 1.2], "900 K": [1.0, 1.0, 1.0, 1.3]}, "seebeck_mass_in_electron_masses": {"300 K": [1.2, 1.2, 1.2, 1.7], "600 K": [1.3, 1.3, 1.3, 1.6], "900 K": [1.4, 1.4, 1.4, 1.6]}, "highest_power_factor_over_relaxation_time_1e10_W_per_m_K2_s": {"300 K": 7.4, "600 K": 21, "900 K": 36}, "doping_at_that_power_factor_per_cm3": {"300 K": 1e+20, "600 K": 5e+20, "900 K": 7e+20}, "seebeck_coefficient_at_that_power_factor_microvolt_per_K": {"300 K": -141, "600 K": -126, "900 K": -147}, "gap_of_these_bands_eV": 1.54}, "ground_state": {"method": "r²SCAN", "program": "dft", "energy_above_hull_meV_per_atom": 4, "magnetic_order": "none"}, "notes_on_the_results": {"notes": ["The bands have a gap of 1.54 eV, against a gap of 1.63 eV without spin–orbit coupling.", "Within 0.3 eV of their bottom, the conduction bands have minima at a point near k = (0.5, 0.46, −0.5) (2 valleys) and at the zone-boundary point k = (0.5, 0.5, 0) (one valley, 0.23 eV higher). Here k is in the reciprocal axes of the conventional cell. Valleys with a barrier of under 15 meV between them count as one.", "The undoped values hang on the gap, and the coefficient above all on the assumption that electrons and holes have the same relaxation time. At 900 K they hold only for a perfect crystal, since a real one's defects can outnumber so few carriers. At 300 and 600 K the gap is too wide for the sums to give them."]}, "run_times": {"this_property": ["r²SCAN+SOC single point with band energies, 3 runs (10 atoms, 50 k-points): from 21 s (bands at 64 k-points) to 78 s (bands at 241 k-points) on 16 vCPUs (Intel Xeon), summing to 2.7 min.", "BoltzTraP2, band interpolation and Boltzmann transport (10 atoms, 9 bands, 522 irreducible k-points): 6 s on 4 vCPUs (AMD EPYC).", "BoltzTraP2, band interpolation and search for valleys (10 atoms, 9 bands, 522 irreducible k-points): 3 s on 4 vCPUs (AMD EPYC).", "Together these used 44 vCPU-minutes."]}}